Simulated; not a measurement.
{"material": "amorphous Ge₇Se₅₃Te₄₀", "family": "infrared chalcogenide glasses", "design": {"base": "Se", "second": "Te", "second_percent": 40, "third": "Ge", "third_percent": 7, "fourth": null, "fourth_percent": 0}, "nominal_atomic_percent": {"Ge": 7.0, "Se": 53.0, "Te": 40.0}, "method": "One cell of this glass, which learned potentials quenched from the melt and DFT then relaxed. One cell's values scatter about the glass's. The melts were cooled under a load, which was chosen to bring six trial glasses near their measured densities. So fast a quench leaves more disorder than a real glass has, and the composition may really crystallise or unmix. VASP then calculated the cells in r²SCAN+rVV10 at one k-point, without spin. A cell counts as relaxed if no force is over 0.15 eV/Å. A learned potential proposes how the ions follow a strain or a field, and directions in which it slides are pinned. That can leave one cell's modulus a fifth too high. The moduli are Voigt's averages, an upper bound. Neighbours are counted within 0.4 Å of the sum of their covalent radii but not across four-membered rings, and their means are over the atoms. The mean bond length averages each kind of bond's median. The formation energy is from the elements' crystals and molecules, whose runs had their own cutoff and k-meshes, with no correction. The electrons' responses are plain r²SCAN's. The spectrum is of independent electrons on a finer mesh, with the empty bands raised by HSE06's shift. Tauc's line is fitted where α is 100,000 to 400,000 per cm. The index is at 1550 nm, from that spectrum alone. The index leaves out the defects' absorption, below the Tauc gap or under 0.25 eV in r²SCAN. A nearly gapless cell's index can be a fifth from the others'.", "check_against_measurements": {"summary": "Against measurements on chalcogenide films and glasses, this method's mean error, and its root-mean-square error in a change, were: density 3% low and 4% (32 cases, and 1 with no value); Young's modulus 14% low and 20% (32 cases); index 7% high and 11% (18 cases); dielectric constant κ 4% high and 24% (8 cases, and 2 with no value); Tauc gap 22% low and 29% (27 cases). Over amorphous materials of all sorts, they were 1% high and 2% for 50 bond lengths, and 1% high and 13% for 53 coordination numbers. Between like materials the Tauc gap did no better than predicting no change. There were too few cases to judge dielectric constant κ. No formation energy or thermal conductivity was compared.", "properties": {"density": {"bar": "met", "least_change_taken_as_resolved": "10%"}, "Young's modulus": {"bar": "missed, with an error in a change of 20%, against a bar of 13% and 44% for predicting no change", "least_change_taken_as_resolved": "22%"}, "refractive index": {"bar": "missed, with an error in a change of 11%, against a bar of 3.5% and 22% for predicting no change", "least_change_taken_as_resolved": "13%"}, "mean bond length": {"bar": "missed, with an error in a change of 2.7% among films, against a bar of 2% and 22% for predicting no change", "least_change_taken_as_resolved": "4%"}, "mean coordination number": {"bar": "missed, with an error in a change of 13% (15% among films), against a bar of 10% and 69% for predicting no change", "least_change_taken_as_resolved": "17%"}}, "failed": {"Tauc gap, between like materials": "an error in a change of 29%, against a bar of 9% and 24% for predicting no change"}}, "atoms_in_the_cell": {"Ge": 7, "Se": 53, "Te": 40}, "density_g_per_cm3": 5.015, "youngs_modulus_gpa": 18.579, "mean_coordination": 2.22, "mean_bond_length_angstrom": 2.557, "formation_energy_ev_per_atom": 0.035, "bulk_modulus_gpa": 14.128, "shear_modulus_gpa": 7.253, "failures": [], "structure_from_the_learned_potential": {"cubic_cell_side_angstrom": 14.845, "positions_angstrom": {"Ge": [[13.227, 10.638, 11.0], [2.331, 0.55, 4.315], [0.201, 13.815, 11.969], [4.811, 3.151, 8.796], [1.797, 1.78, 10.252], [4.157, 13.688, 1.936], [4.899, 6.796, 8.277]], "Se": [[3.937, 8.437, 9.719], [1.001, 14.806, 6.216], [2.872, 8.325, 5.53], [7.967, 7.924, 10.332], [5.049, 5.147, 10.01], [5.342, 1.822, 5.403], [9.62, 10.813, 14.577], [7.572, 11.893, 5.808], [7.6, 14.629, 3.069], [11.688, 5.842, 2.055], [11.281, 9.28, 11.437], [1.162, 0.325, 2.251], [4.965, 10.672, 0.001], [10.285, 8.57, 7.411], [13.639, 2.836, 1.108], [12.968, 12.64, 12.291], [1.925, 12.94, 1.627], [5.732, 6.188, 3.907], [1.965, 12.495, 12.869], [6.109, 3.52, 6.826], [0.297, 3.437, 11.075], [0.507, 10.055, 3.276], [8.668, 3.609, 3.913], [4.003, 11.711, 7.433], [12.659, 2.296, 8.425], [0.829, 14.477, 9.717], [14.841, 5.783, 0.04], [6.992, 7.011, 14.652], [8.965, 11.406, 10.249], [0.585, 12.616, 5.486], [5.951, 12.18, 1.503], [1.631, 9.257, 14.532], [5.53, 1.43, 10.309], [12.22, 7.899, 2.981], [5.585, 7.641, 12.862], [14.844, 0.934, 13.304], [7.897, 4.566, 12.007], [2.603, 2.547, 8.128], [12.045, 5.364, 7.425], [4.242, 13.981, 4.29], [0.129, 9.162, 11.66], [3.633, 1.653, 11.772], [1.209, 9.396, 6.907], [3.402, 2.448, 0.417], [9.012, 2.288, 0.194], [14.189, 4.57, 4.71], [8.863, 5.971, 13.545], [12.032, 13.991, 0.847], [12.465, 1.312, 13.513], [6.905, 13.198, 12.918], [3.264, 2.733, 4.505], [6.832, 7.306, 6.988], [4.863, 0.575, 0.435]], "Te": [[11.598, 10.544, 5.453], [11.937, 1.269, 2.403], [13.039, 12.774, 4.377], [9.86, 0.989, 10.942], [7.227, 13.293, 10.209], [4.127, 6.339, 1.869], [7.497, 9.355, 3.063], [13.989, 11.408, 8.615], [14.754, 7.654, 3.665], [11.752, 8.581, 13.839], [7.941, 9.535, 8.307], [5.135, 4.396, 0.128], [9.887, 14.168, 4.029], [3.16, 6.004, 6.479], [7.085, 9.633, 12.038], [9.483, 0.637, 6.563], [8.138, 6.582, 3.141], [5.285, 10.558, 5.625], [11.669, 4.078, 4.103], [7.369, 2.293, 2.275], [3.044, 9.935, 1.688], [11.34, 3.161, 12.127], [9.555, 6.023, 7.567], [13.423, 11.927, 1.746], [8.525, 2.335, 8.938], [9.191, 13.311, 14.014], [13.049, 6.099, 13.112], [7.35, 2.236, 13.118], [0.645, 3.507, 2.737], [12.2, 1.617, 5.989], [14.249, 7.64, 6.573], [11.686, 12.538, 7.559], [0.638, 5.184, 9.144], [1.969, 10.803, 10.98], [2.134, 6.823, 13.931], [12.35, 0.142, 9.711], [13.151, 6.552, 9.464], [5.202, 10.73, 9.63], [9.827, 10.586, 2.319], [6.934, 13.978, 7.126]]}}, "structure_relaxed_by_dft": {"cubic_cell_side_angstrom": 14.804, "positions_angstrom": {"Ge": [[13.24, 10.649, 10.964], [2.334, 0.521, 4.383], [0.225, 13.787, 11.986], [4.798, 3.128, 8.778], [1.867, 1.741, 10.243], [4.111, 13.647, 1.989], [4.828, 6.737, 8.279]], "Se": [[3.852, 8.4, 9.684], [1.052, 14.699, 6.314], [2.874, 8.295, 5.477], [7.995, 7.827, 10.352], [4.823, 5.119, 10.044], [5.321, 1.688, 5.535], [9.626, 10.839, 14.456], [7.695, 11.8, 5.749], [7.461, 14.698, 2.981], [11.643, 5.904, 1.97], [11.324, 9.25, 11.341], [1.079, 0.283, 2.374], [4.873, 10.742, 14.718], [10.325, 8.618, 7.477], [13.718, 2.915, 1.077], [12.933, 12.638, 12.283], [1.887, 12.886, 1.717], [5.66, 6.104, 3.952], [1.995, 12.52, 12.953], [6.094, 3.535, 6.817], [0.478, 3.433, 11.247], [0.467, 10.086, 3.253], [8.658, 3.62, 4.001], [4.144, 11.661, 7.351], [12.613, 2.274, 8.274], [0.838, 14.41, 9.734], [0.018, 5.769, 0.009], [6.975, 6.83, 14.696], [8.985, 11.295, 10.188], [0.527, 12.577, 5.512], [5.927, 12.206, 1.397], [1.618, 9.311, 14.522], [5.671, 1.436, 10.253], [12.059, 7.927, 3.025], [5.569, 7.548, 12.928], [0.004, 0.957, 13.298], [7.75, 4.491, 11.932], [2.613, 2.433, 8.086], [12.131, 5.371, 7.275], [4.244, 13.895, 4.365], [0.213, 9.228, 11.641], [3.728, 1.582, 11.723], [1.277, 9.433, 6.877], [3.187, 2.417, 0.465], [8.819, 2.405, 0.269], [14.118, 4.694, 4.593], [8.789, 5.814, 13.481], [11.988, 13.925, 0.797], [12.427, 1.306, 13.447], [6.832, 13.105, 12.834], [3.289, 2.685, 4.528], [6.775, 7.198, 7.024], [4.786, 0.644, 0.56]], "Te": [[11.504, 10.667, 5.422], [11.965, 1.292, 2.283], [12.948, 12.836, 4.348], [9.774, 0.927, 10.833], [7.295, 13.199, 10.169], [4.07, 6.332, 1.907], [7.263, 9.284, 2.908], [13.915, 11.39, 8.577], [14.596, 7.684, 3.682], [11.741, 8.47, 13.733], [7.9, 9.442, 8.325], [4.896, 4.34, 0.147], [9.797, 14.201, 3.707], [3.09, 5.979, 6.455], [7.056, 9.491, 12.083], [9.656, 0.453, 6.361], [8.067, 6.566, 3.186], [5.434, 10.452, 5.503], [11.614, 4.091, 4.009], [7.181, 2.45, 2.376], [3.094, 9.894, 1.703], [11.322, 3.078, 11.99], [9.679, 6.068, 7.495], [13.405, 11.858, 1.773], [8.474, 2.256, 8.837], [9.11, 13.314, 13.989], [13.084, 6.098, 12.96], [7.31, 2.12, 13.073], [0.713, 3.522, 2.746], [12.405, 1.606, 5.796], [14.179, 7.788, 6.575], [11.627, 12.703, 7.576], [0.77, 5.363, 9.554], [2.085, 10.864, 11.032], [2.128, 6.887, 13.921], [12.354, 0.131, 9.614], [13.05, 6.355, 9.515], [5.166, 10.657, 9.552], [9.633, 10.497, 2.21], [7.05, 13.943, 6.984]]}}, "run_times": ["melt and quench on a learned NEP in LAMMPS, and an anneal on PET-MAD-S 1.6, 6 runs (100 atoms): 977 to 1,193 s each on 4 vCPUs (AMD EPYC).", "r²SCAN+rVV10 relaxation in VASP, 6 runs (100 atoms): 953 to 2,899 s each on 16 vCPUs (AMD EPYC).", "r²SCAN response to a field in VASP, with no result: 137 s on 16 vCPUs (AMD EPYC).", "r²SCAN+rVV10 elastic constants in VASP, 5 runs (100 atoms): 1,039 to 1,974 s each on 16 vCPUs (AMD EPYC, Intel Xeon).", "HSE06 levels in VASP, 4 runs (100 atoms): 226 to 384 s each on 16 vCPUs (AMD EPYC).", "r²SCAN optical spectrum in VASP, 4 runs (100 atoms): 582 to 1,741 s each on 16 vCPUs (AMD EPYC).", "r²SCAN response to a field in VASP, 3 runs (100 atoms): 4,523 to 13,521 s each on 16 vCPUs (AMD EPYC).", "r²SCAN+rVV10 force constants in VASP, 2 runs (100 atoms): 859 to 887 s each on 16 vCPUs (AMD EPYC).", "r²SCAN+rVV10 force constants in VASP, with no result: 373 s on 16 vCPUs (AMD EPYC).", "r²SCAN+rVV10 elastic constants in VASP, with no result: 364 s on 16 vCPUs (AMD EPYC)."]}